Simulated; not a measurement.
{"formula": "Sr2PtIrO6", "space_group": "C2/m", "property": "effective masses", "method": {"name": "r²SCAN without spin–orbit coupling or phonons, as the bare bands' conductivity masses, averaged over each edge's carriers at 300 K", "program": "The DFT code and BoltzTraP2 26.3.1", "known_error": "We have no test on magnets or on bands as narrow as its electrons', whose masses depend strongly on the functional, and whose real carriers often hop as small polarons."}, "notes": ["A carrier's mass is the harmonic mean over directions.", "The distance to the next band is the least at one k-point, among the states within 0.1 eV of the edge.", "The moments are held in their order, which a real crystal may have lost at 300 K. Another order, even of nearly the same energy, can halve or double a heavy mass.", "The remaining notes are on the crystal's structure and ground state.", "The ground state's two gaps alone don't show whether spin–orbit coupling has inverted the bands.", "With spin–orbit coupling a gap in r²SCAN is usually too narrow, unless the bands are inverted, so it needn't be nearer the real one than the gap without.", "The magnetic orders were compared without spin–orbit coupling, which is strong on Ir, and can change which is lowest.", "r²SCAN can choose the wrong magnetic order, or give one to a crystal that really has none."], "caution": "Some of these results are doubtful; see the notes after them.", "values": {"electron_mass_mₑ": 7.4, "electron_masses_by_direction_mₑ": {"at 25° from [101]": 5.0, "along b": 7.3, "at 17° from [10−1]": 15}, "electron_density_of_states_mass_mₑ": 13, "effective_density_of_conduction_states_at_300_K_per_cm3": 1.1e+21, "distance_to_the_next_conduction_band_of_its_spin_eV": 0.0, "hole_mass_mₑ": 1.5, "hole_masses_by_direction_mₑ": {"at 4° from c": 0.59, "along b": 4.2, "at 4° from the normal to the bc plane": 6.8}, "hole_density_of_states_mass_mₑ": 2.5, "effective_density_of_valence_states_at_300_K_per_cm3": 1e+20, "distance_to_the_next_valence_band_of_its_spin_eV": 0.52}, "structure": {"cell": {"a": 10.709, "b": 5.384, "c": 4.956, "beta": 108.01}, "sites": [["Sr", "4i", 0.2282, 0, 0.713], ["Pt", "2a", 0, 0, 0], ["Ir", "2d", 0, 0.5, 0.5], ["O", "4i", 0.3302, 0, 0.2305], ["O", "8j", 0.0747, 0.2473, 0.3046]], "relaxed_in": "r²SCAN", "starting_structure": "a calculated one from the Alexandria database"}, "ground_state": {"method": "r²SCAN", "program": "dft", "energy_above_hull_meV_per_atom": 35, "magnetic_order": "antiferromagnetic"}, "notes_on_the_results": {"notes": ["Spin–orbit coupling, which is left out, takes much of r²SCAN's gap, so the real masses may be far from these, and even several times lighter.", "The gap of these bands, 0.31 eV, is well under HSE06's, 1.16, but HSE06 can overstate the gaps of such compounds, so either may be the nearer.", "The real crystal may be a metal, without these band edges.", "The magnetic cell is twice as large as the crystal's primitive cell. That folds the bands, so the next band can be the same one, brought from another wavevector.", "The remaining notes are on the crystal's structure and ground state.", "Without a U, the gap in r²SCAN of a compound with moments on an open d shell can be several times too narrow."]}, "run_times": {"this_property": ["r²SCAN single point with band energies, 5 runs (20 atoms, 320 k-points, spin-polarised): from 37 s (bands at 58 k-points) to 90 s (bands at 320 k-points) on 16 vCPUs (AMD EPYC), summing to 5.7 min.", "BoltzTraP2, band interpolation and Boltzmann transport (20 atoms, 12 bands, 583 irreducible k-points): 11 s on 4 vCPUs (AMD EPYC).", "Together these used 91 vCPU-minutes."]}}